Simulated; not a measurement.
{"formula": "NiF3", "space_group": "P2/m", "property": "magnetic ground state among collinear orders", "method": {"name": "r²SCAN+U+rVV10 (U = 2.4 eV on Ni)", "program": "dft", "known_error": "On oxides and halides with a U in our tests, it told rightly whether a magnet has a net moment or is an antiferromagnet in 158 of 184, missed measured ordered moments by 0.3 μB on average, and gave an order to 10 of 11 that really have none. Its competing phases and elements may have used any of our builds. Put on one zero, their energies agreed within 0.13 meV per atom in nine of ten, but about one magnetic run in fifty ended in another state."}, "notes": ["The moments are spins alone, and a site's is that within a sphere whose radius is about 0.4 of its atom's shortest bond.", "A label such as Ni2 counts that element's sites, in the structure's order.", "In our tests on five chlorides and bromides, the gap in r²SCAN with a U was up to 1.5 eV too narrow. We have tested no fluoride, whose gap may be several eV too narrow."], "caution": "Some of these results are doubtful; see the notes after them.", "structure": {"cell": {"a": 5.281, "b": 3.059, "c": 6.763, "beta": 104.98}, "sites": [["Ni", "1a", 0, 0, 0], ["Ni", "1e", 0.5, 0.5, 0], ["F", "2m", 0.1318, 0, 0.4983], ["F", "2m", 0.3841, 0, 0.1512], ["F", "2n", 0.1184, 0.5, 0.8528]], "relaxed_in": "r²SCAN+U+rVV10 (U = 2.4 eV on Ni)", "starting_structure": "a calculated one from the Materials Project"}, "values": {"magnetic_order": "ferromagnetic", "kind_of_order_is_decided_in_this_method": false, "net_moment_μB_per_formula_unit": 2.0, "magnetisation_T": 0.44, "site_moments_μB": {"Ni2": 1.75, "Ni1": 1.75, "F3": 0.09, "F2": 0.09}, "list_of_orders": [{"order": "spins opposed in none of the Ni1–Ni2 pairs at 3.05 Å and half of the Ni2–Ni2 pairs at 6.76 Å", "energy_meV_per_magnetic_atom": 0.0}, {"order": "spins opposed in none of the Ni1–Ni2 pairs at 3.05 Å and all of the Ni2–Ni2 pairs at 6.76 Å", "energy_meV_per_magnetic_atom": 0.0}, {"order": "parallel spins", "energy_meV_per_magnetic_atom": 0}, {"order": "spins opposed in all of the Ni1–Ni2 pairs at 3.05 Å and all of the Ni2–Ni2 pairs at 6.76 Å", "energy_meV_per_magnetic_atom": 3.2}]}, "ground_state": {"method": "r²SCAN+U+rVV10", "program": "dft", "energy_above_hull_meV_per_atom": 202}, "notes_on_the_results": {"notes": ["By their coarse meshes of k-points, the list's energies can be several meV off.", "The crystal's relaxation began in space group P-1 with 8 atoms in the primitive cell, and ended within 0.03 Å of the higher symmetry of space group P2/m.", "The crystal lies 202 meV per atom above another structure of this formula, one from the Materials Project in space group R-3.", "The magnetic order is undecided, since the lowest states are too close to rank with confidence. One of them has opposed spins and no net moment, and the values are for another.", "This is the lowest state found from 20 collinear starts. The list's distances and energies, per Ni, are from rougher runs with fewer k-points, on the structure relaxed from parallel spins. With the two compared states relaxed and with the full k-points, the best other state lies within 0.1 meV per Ni of it. The list leaves out further states, from +1.2 up."]}}